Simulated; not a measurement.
{"formula": "In3AlO6", "space_group": "R-3", "property": "point defect", "of": {"defect": "O vacancy", "site": ["O", "18f", 0.0246, 0.1979, 0.4031]}, "method": {"name": "HSE06 supercell at one k-point, with the atoms held where r²SCAN left them after a search in PBEsol, and corrected for its size", "program": "VASP 6.6.1, with our DFT code for the band gap and the permittivities, and pydefect 0.10.1 for the correction", "known_error": "Seven anion vacancies' levels were 0.5 eV from measured ones on average."}, "notes": ["The remaining notes are on the crystal's structure and ground state.", "The gap of an oxide of Zn, Cd, In or tetravalent Sn in r²SCAN is often half the real one."], "caution": "Some of these results are doubtful; see the notes after them.", "structure": {"cell": {"a": 8.851, "c": 10.459}, "sites": [["In", "18f", 0.0422, 0.267, 0.2066], ["Al", "3a", 0, 0, 0], ["Al", "3b", 0, 0, 0.5], ["O", "18f", 0.0246, 0.1979, 0.4031], ["O", "18f", 0.0265, 0.1829, 0.8877]], "relaxed_in": "r²SCAN", "starting_structure": "a calculated one from the Alexandria database"}, "values": {"host_band_gap_eV": 3.34, "stable_charges": [2, 0], "further_charges_may_be_stable": true, "transition_levels": [{"charges": "+2/0", "above_valence_band_eV": 2.73, "below_conduction_band_eV": 0.61}]}, "ground_state": {"method": "r²SCAN", "program": "our DFT code", "energy_above_hull_meV_per_atom": 25, "magnetic_order": "none"}, "notes_on_the_results": {"notes": ["Charges from +2 to 0 were calculated, in a supercell of 80 atoms whose images lie 10.5 Å apart. There, at one mean-value k-point, away from Γ, VASP relaxed seven defect structures with PBEsol, and then, with r²SCAN, the best at each charge that the defect held. A relaxation stops, often at its first step in the second functional, once it is predicted to gain under 4 meV more in the first or 8 meV in the second, and that gain is counted. One that runs out of steps may have up to 50 meV left. The size correction (after Kumagai and Oba) uses a static permittivity of 10.0 to 11.1 by axis. Of two sites it is on the one that is lowest at a charge of +2, by 0.21 eV in PBEsol. Its other charges were started only there, and on another site its levels may differ.", "VASP then ran HSE06 on four of the defect's structures and on the perfect cell, with the atoms held. Those are the states that were stable in r²SCAN or might become so, and the hybrid hasn't tested any other charge. The valence-band top is the perfect cell's highest level, moved by r²SCAN's step from its k-point to the true top, and the gap of 3.3 eV is HSE06's by our DFT code.", "As the Fermi level rises through the gap, the defect's charge goes from +2 to 0. (+2/0) lies 2.73 eV above the valence-band top and 0.61 eV below the conduction-band bottom. It takes more than one electron at once, but there the charge +1 lies 0.00 eV higher, so near that a negative U isn't shown. No negative state was found to be stable in the gap.", "Counting from the valence-band top, the study from r²SCAN's energies, in the same gap, has (+2/+1) at 2.37 eV; (+1/0) unsettled at 3.00 eV. That study's energy at a charge of +1 isn't plain r²SCAN's, whose self-interaction tends to spread a carrier. The trapped electron's energy is taken from its orbital, as calculated in the same structure without that carrier. Not all of that study's levels are settled.", "At a charge of +2, its nearest Al (at first 1.94 Å away) moves about 0.25 Å outwards, and its 3 nearest In (at first 2.13 to 2.26 Å away) move about 0.2 Å outwards. At a charge of 0, its nearest Al (at first 1.94 Å away) moves about 0.2 Å outwards, and its 3 nearest In (at first 2.13 to 2.26 Å away) move by up to 0.3 Å inwards.", "With self-interaction taken out, the study in r²SCAN traps an electron 0.96 eV from the conduction-band bottom, at a charge of +1. Methods can differ by half an eV or more on such a carrier, even on one structure.", "No run was made at a negative charge, since the search stops where PBEsol shows no level of the defect's own for more electrons, so such a state isn't ruled out.", "HSE06 often makes so wide a gap too narrow, by a few tenths of an eV or, in the widest, by over 2 eV, so levels may lie further from one edge or both than is given, and one just inside the true gap may be missed."]}, "run_times": {"this_property": ["Our DFT code, r²SCAN single point (20 atoms, 54 k-points): 8 s on 4 vCPUs (AMD EPYC).", "Our DFT code, HSE06 single point with band energies (20 atoms, 54 k-points, bands at 2 k-points): 81 s on 16 vCPUs (AMD EPYC).", "Our DFT code, r²SCAN single point with band energies (20 atoms, 81 k-points, bands at 4 k-points): 9 s on 4 vCPUs (AMD EPYC).", "Our DFT code, r²SCAN DFPT Γ-point phonons, permittivity and Born charges with their ground state (20 atoms, 81 k-points, further k-points of its own for the field's response): 68 s on 16 vCPUs (AMD EPYC).", "pydefect, finite-size charge corrections, 13 runs: 2 to 3 s each on 4 vCPUs, summing to 32 s.", "Its runs, timed or not, include those on the perfect crystal, and the semilocal search for the defect's structures."]}}